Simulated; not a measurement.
{"formula": "V3ZnN", "space_group": "Cmcm", "property": "relaxed structure and formation energy", "method": {"name": "r²SCAN", "program": "dft", "known_error": "On magnetic metals in our tests, it missed measured formation enthalpies by 0.08 eV per atom and volumes by 2% on average. Its competing phases and elements may have used any of our builds. Put on one zero, their energies agreed within 0.13 meV per atom in nine of ten, but about one magnetic run in fifty ended in another state."}, "notes": ["A learned potential took the relaxation's first steps, and DFT finished it. No distortion of lower symmetry was looked for, except any that an order of spins or orbitals brings, so the crystal may be unstable against one.", "The hull is built from a list of measured and predicted phases of these elements, in the same method. Most of those were relaxed by a learned potential and then loosely by DFT, which in a few left the potential's cell as it was.", "In our tests the cohesive energies of 22 transition metals missed by 0.4 eV per atom on average, and a compound carries its elements' errors in proportion.", "The states at the Fermi level are averaged over about 0.1 eV.", "A label such as V1 counts that element's sites, in the structure's order.", "The formation energy is relative to bcc V, hcp Zn and N₂ molecules."], "caution": "Some of these results are doubtful; see the notes after them.", "structure": {"cell": {"a": 2.89, "b": 10.073, "c": 8.073}, "sites": [["V", "4c", 0, 0.0335, 0.25], ["V", "8f", 0, 0.3709, 0.026], ["Zn", "4c", 0, 0.7524, 0.25], ["N", "4a", 0, 0, 0]], "relaxed_in": "r²SCAN", "before_relaxation": {"source": "a calculated one from the Alexandria database", "space_group": "Cmcm", "cell": {"a": 2.882, "b": 10.189, "c": 8.143}, "sites": [["V", "4c", 0, 0.0335, 0.25], ["V", "8f", 0, 0.3706, 0.0243], ["Zn", "4c", 0, 0.753, 0.25], ["N", "4a", 0, 0, 0]]}}, "values": {"formation_energy_eV_per_atom": -0.646, "energy_above_hull_meV_per_atom": 73, "cohesive_energy_eV_per_atom": 4.7, "band_gap_eV": 0.0, "states_at_fermi_level_per_eV_per_atom": 0.4, "unenhanced_sommerfeld_coefficient_mJ_per_K2_per_mol_of_atoms": 0.94, "density_g_per_cm3": 6.56, "volume_Å3_per_atom": 11.75, "magnetic_order": "antiferromagnetic", "kind_of_order_is_decided_in_this_method": true, "net_moment_μB_per_formula_unit": 0.0, "dimensions_of_bonding": 3, "is_polar": false, "nearest_neighbours_Å": {"V–N": 1.95, "V–Zn": 2.55}, "neighbours": {"V1": "2 N at 2.05 Å (161° apart), 3 Zn (2 at 2.64 and 1 at 2.83 Å) and 10 V (4 at 2.82, 4 at 2.84 and 2 at 2.89 Å)", "V2": "2 N at 1.95 Å (95° apart), 3 Zn (1 at 2.55 and 2 at 2.60 Å) and 9 V at 2.63 to 2.89 Å", "Zn": "9 V at 2.55 to 2.83 Å and 2 Zn at 2.89 Å", "N": "6 V (4 at 1.95 and 2 at 2.05 Å) [NV₆ octahedron, angles 85 to 95°]"}, "lowest_mixture_of_other_formulas": [{"formula": "V3Zn2N", "space_group": "P4_132", "share_of_atoms": 0.6, "formation_energy_eV_per_atom": -0.646, "structure_is_from": "the Materials Project"}, {"formula": "V2N", "space_group": "P-31m", "share_of_atoms": 0.25, "formation_energy_eV_per_atom": -1.094, "structure_is_from": "the Materials Project"}, {"formula": "V8N", "space_group": "P4_2/mnm", "share_of_atoms": 0.15, "formation_energy_eV_per_atom": -0.387, "structure_is_from": "the Materials Project"}], "energy_above_that_mixture_meV_per_atom": 73}, "notes_on_the_results": {"notes": ["Another structure of this formula, one built by analogy with a form of Mn₃ZnN, in space group R-3m, lies 40 meV per atom above the crystal.", "DFT often gives a metal weak moments that the real one lacks, so this one's may not be real."]}, "run_times": {"relaxation_and_ground_state": ["The learned potential PET-OMat, first guess at the structure, which DFT may not use (10 atoms): 10 s on 4 vCPUs (AMD EPYC).", "r²SCAN single point, 11 runs (10 atoms): from 9 s (288 k-points, light settings) to 42 s (288 k-points, spin-polarised, light settings) on 4 vCPUs, summing to 3.7 min.", "r²SCAN single point, 17 runs (spin-polarised): from 7 s (10 atoms, 288 k-points, light settings) to 29 s (10 atoms, 800 k-points) on 16 vCPUs, summing to 4.2 min.", "r²SCAN relaxation, 3 runs (10 atoms, 432 k-points): from 13 s (8 steps) to 46 s (spin-polarised, 9 steps) on 16 vCPUs (AMD EPYC), summing to 78 s.", "r²SCAN single point with band energies (10 atoms, 800 k-points, bands at 318 k-points, spin-polarised): 38 s on 16 vCPUs (AMD EPYC).", "Together these used 1.9 vCPU-hours."]}}